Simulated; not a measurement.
{"property": "capture of carriers at a defect's level", "host": "α-quartz SiO₂", "formula": "SiO2", "space_group": "P3_221", "defect": "Se on a site of O", "symbol": "Se_O", "level": "(+1/0)", "series": ["Capture at the levels of Se_O in α-quartz SiO₂", "Capture at the (+1/0) level of Se_O in α-quartz SiO₂, alone and with a neighbouring defect", "Capture at the (+1/0) level of defects on a site of O in α-quartz SiO₂", "Capture at the (+1/0) level of Se on an anion's site, in several hosts"], "method": "Every value is calculated by DFT, and not measured, in our plane-wave PAW DFT code. Each is under its method's name: the screened hybrid HSE06; DD-r²SCAN, which is r²SCAN with a share of 1/ε∞ = 0.417 of unscreened exact exchange; the middle-range hybrid HISS; or plain r²SCAN, whose gap is too narrow. The cell has 144 sites, on r²SCAN's lattice, with one mean-value k-point and smooth cutoffs centred on 510 eV (HSE06 and HISS) and 540 eV (DD-r²SCAN and r²SCAN). Each charge's start came from a search of many sites, shapes and spins in r²SCAN and HSE06. HSE06 relaxed those starts. To find two states that a downhill path joins, one charge's structure is then given the other charge and relaxed. Each method relaxed both states at those spins, and followed each along the line through the minima, with closed shells kept unpolarised. Lower electronic states were searched for at both minima's structures, and not at the other points. The points take a looser SCF tolerance than the default, which moved a test's energy by under 0.2 meV. Where the carrier leaves its orbital on the defect, the difference of the two curves is extended as a straight line. Levels have Kumagai and Oba's correction (Phys. Rev. B 89, 195205), and count from that method's own band edges. The ions beyond the cell are added, as a second vibration that a point charge displaces, to the relaxation energies, Huang–Rhys factors, light, barriers and cross-sections. Cross-sections follow Alkauskas, Yan and Van de Walle (Phys. Rev. B 90, 075202), on each method's anharmonic curves. All take HSE06's electron–phonon coupling with the bands within 26 meV of the edge, uncorrected for the cell's charge, and a point charge's Sommerfeld factor at HSE06's harmonic mean mass. That analysis is by our own code. There is no spin–orbit coupling, dispersion term, vibrational entropy or narrowing of the gap by vibrations.", "lab_check": {"result": "This kind missed most of the marks that were set before it was compared with measurements. Only its levels passed. The figures are HSE06's, mostly for Si, Ge and GaN, and no gate oxide or silicon nitride was checked.", "levels": "Passed in HSE06 and DD-r²SCAN, and missed in the other two. 55 of 57 were found, and missed by 0.13 eV on average (10% of the gap), and by up to 0.67. DD-r²SCAN's missed by 0.13, HISS's by 0.18 and r²SCAN's by 0.28. Differences within a host missed by 0.14 eV, which is 90% of their mean size, though those over 0.2 eV had the right sign in 93% of pairs. The only three in oxides (Ga₂O₃ and ZnO) were all about 0.4 eV too shallow (34 to 71% of their depth). HSE06's gaps of GaN and AlN are 8% too narrow, and the other hybrids' 5 to 16% too wide. Oxides' gaps may be further off.", "relaxation_energies": "Missed. 20 were too large by 0.17 eV on average (53% of the measured mean), as an offset and not a factor, and the other hybrids' were larger still. In GaN about 0.07 eV of that comes from how the measured ones are defined. Changes within a host were good to 28%, and those over 0.1 eV had the right sign in 96% of pairs. Ten phonon energies were 37% too low, largely as they leave out the ions beyond the cell.", "light": "Missed. All 16 energies were too low, by 0.45 eV on average (17%; DD-r²SCAN's missed by 12% and HISS's by 11%) and by up to 1.3 in ZnO, though changes over 0.2 eV within a host all had the right sign. Ten widths in GaN were within 11% on average, but their order was unreliable.", "cross_sections": "Missed badly. 30 of 44 got a value. The 16 that release under three times their relaxation energy were off by a median factor of 10, and by up to 10⁵. The other 14 were off by a median factor of about 6,000, and by up to 10¹⁰ or more, nearly all too low, as were all 7 at attractive centres.", "barriers": "Missed. The cross-sections' own had a value for only 11, which missed by 0.02 eV on average, or as much as their size. Of the 16 classical barriers on the curves, 8 were under 0.1 eV, and the rest were 0.12 to 2.3 eV. So a high barrier or a small cross-section here doesn't show that the real capture is slow."}, "known_error": "A random sample, of 69 levels of 25 defects, was repeated in HSE06 in a cell about twice as large, at one k-point. In gaps over 2 eV the levels moved by 0.3% of the gap on average, the relaxation energies by 1.5% of their mean and the barriers by 5% of theirs. In narrower gaps those were 1.3%, 7% and 27%, the last mostly in a few cases. Cross-sections typically moved under twofold, but at worst by over 10⁵ (in Ge). By the later, fuller set of those repeats, about one in nine distances between the minima, and one in seven Huang–Rhys factors, moved by 10% or more. Searching 26 crossings in all coordinates changed their barriers by about 20% of their mean, and lowered 5 by over 0.1 eV. In a small cell, VASP's HSE06 repeated 172 sums of the two relaxation energies to 0.3% of their mean in the wider gaps, and to 0.5% in the narrower. In one more it ended in another electronic state, and was 55% higher. A barrier that rests on an extended curve is rough. Searching 47 defects again, with three times the random moves, found a state that was over 0.1 eV lower at 5 of their 154 stable charges (3%), all in oxides.", "definitions": "Q is the mass-weighted distance along the straight line from the higher charge's minimum (x = 0) to the lower's (x = 1). A charge's relaxation energy is its energy at the other's structure above its own minimum. Its phonon energy is from the cell's curvature along Q about that minimum, and its Huang–Rhys factor counts the phonons in its relaxation. A barrier on the curves is the least classical energy at which the two states meet, with the carrier at its band's edge. Tunnelling or a crossing off the line can make a real activation energy far lower, and a repulsive centre's field adds to it. Marcus's is (released − λ)²/4λ, for the mean relaxation energy λ, where the two are within twofold. A capture is inverted if it releases more than the final charge's relaxation energy. Light's energies are vertical ones, between the level and that band's edge. They're given where they lie in the gap and both charges keep the carrier on the defect, and don't show that it glows. A width is at half height, for a Gaussian. It takes one vibration along the line for all those in the cell, and so is narrower than they would give wherever soft and stiff ones both take part. A cross-section is for direct capture by many phonons alone, into one final structure, and is the coefficient over √(3kT/m), with the density-of-states mass. It leaves out capture through excited or hydrogen-like states, other vibrations, Auger capture and light, so a real one can be far larger. The carrier is taken to be in its band, though many oxides trap holes by themselves. A host's atom between the sites, with an empty site beside it, has sometimes just swung aside by about 1 Å, with its bonds whole. A small v is a vacancy.", "notes_with_values_in_HSE06_unless_they_name_another_method": ["Some of these results are doubtful; see the notes after them."], "band_gap_eV": {"HSE06": 7.82, "DD-r²SCAN": 10.58, "HISS": 8.97, "r²SCAN": 6.61}, "level_above_valence_band_eV": {"HSE06": 2.12, "DD-r²SCAN": 3.75, "HISS": 2.77, "r²SCAN": 1.31}, "distance_between_the_minima_u½Å": {"HSE06": 1.76, "DD-r²SCAN": 1.79, "HISS": 1.78, "r²SCAN": 1.77}, "longest_move_of_an_atom_Å": {"HSE06": 0.12, "DD-r²SCAN": 0.12, "HISS": 0.12, "r²SCAN": 0.13}, "part_of_each_relaxation_energy_from_ions_beyond_the_cell_eV": 0.33, "states": [{"charge": 1, "net_spin_μB": 1, "structure_in_HSE06": "One Se lies 0.68 Å from a 2-fold site of O, with 2 Si at 2.29 to 2.30 Å and 2 O at 2.89 to 2.93 Å.", "relaxation_energy_eV": {"HSE06": 0.99, "DD-r²SCAN": 1.06, "HISS": 1.05, "r²SCAN": 0.92}, "phonon_energy_meV": {"HSE06": 42, "DD-r²SCAN": 43, "HISS": 43, "r²SCAN": 39}, "Huang_Rhys_factor": {"HSE06": 19.0, "DD-r²SCAN": 20.0, "HISS": 20.0, "r²SCAN": 18.0}}, {"charge": 0, "net_spin_μB": 0, "structure_in_HSE06": "One Se lies 0.67 Å from a 2-fold site of O, with 2 Si at 2.19 to 2.20 Å.", "relaxation_energy_eV": {"HSE06": 1.03, "DD-r²SCAN": 1.09, "HISS": 1.08, "r²SCAN": 0.98}, "phonon_energy_meV": {"HSE06": 45, "DD-r²SCAN": 46, "HISS": 46, "r²SCAN": 43}, "Huang_Rhys_factor": {"HSE06": 18.0, "DD-r²SCAN": 19.0, "HISS": 19.0, "r²SCAN": 18.0}}], "electron_capture": {"reaction": "Se_O(+1) + e⁻ → Se_O(0)", "centre": "attractive", "energy_released_eV": {"HSE06": 5.7, "DD-r²SCAN": 6.83, "HISS": 6.21, "r²SCAN": 5.3}, "barrier_on_the_curves_eV": {"HSE06": "over 2.5", "DD-r²SCAN": "over 2.5", "HISS": "over 2.5", "r²SCAN": "over 2.5"}, "Marcus's_barrier_eV": {"HSE06": "over 2.5", "DD-r²SCAN": "over 2.5", "HISS": "over 2.5", "r²SCAN": "over 2.5"}, "emitted_light_eV": {"HSE06": 4.67, "DD-r²SCAN": 5.74, "HISS": 5.13, "r²SCAN": 4.32}, "its_width_at_0_K_eV": {"HSE06": 0.63, "DD-r²SCAN": 0.64, "HISS": 0.64, "r²SCAN": 0.62}, "absorbed_light_that_frees_the_carrier_eV": {"HSE06": 6.69, "DD-r²SCAN": 7.9, "HISS": 7.26, "r²SCAN": 6.22}, "doubts_on_the_cross_section": "In HSE06 the capture releases over three times its relaxation energy, where one vibration gives far too little, and other routes usually take over. The coupling along the line is very weak, as it is where symmetry forbids it, so other vibrations, or a band just past the edge, may carry the capture. An attractive centre often captures much faster through its hydrogen-like states.", "direct_multiphonon_cross_section_at_300_K_cm²": {"HSE06": "under 1e-24", "DD-r²SCAN": "under 1e-24", "HISS": "under 1e-24", "r²SCAN": "under 1e-24"}, "in_HSE06": {"coupling_eV_per_u½Å": 0.0025, "coupling_taken_at": "Se_O(0)", "Sommerfeld_factor_at_300_K": 25.0}}, "hole_capture": {"reaction": "Se_O(0) + h⁺ → Se_O(+1)", "centre": "neutral", "energy_released_eV": {"HSE06": 2.12, "DD-r²SCAN": 3.75, "HISS": 2.77, "r²SCAN": 1.31}, "barrier_on_the_curves_eV": {"r²SCAN": 0.05}, "Marcus's_barrier_eV": {"HSE06": 0.3, "DD-r²SCAN": 1.65, "HISS": 0.68, "r²SCAN": 0.03}, "emitted_light_eV": {"HSE06": 1.13, "DD-r²SCAN": 2.68, "HISS": 1.71, "r²SCAN": 0.39}, "its_width_at_0_K_eV": {"HSE06": 0.62, "DD-r²SCAN": 0.64, "HISS": 0.63}, "absorbed_light_that_frees_the_carrier_eV": {"HSE06": 3.15, "DD-r²SCAN": 4.84, "HISS": 3.85, "r²SCAN": 2.29}, "direct_multiphonon_cross_section_at_300_K_cm²": {"HSE06": 1.1e-18, "DD-r²SCAN": "under 1e-24", "HISS": 3.3e-21, "r²SCAN": 1.5e-16}, "in_HSE06": {"coupling_eV_per_u½Å": 0.0051, "coupling_taken_at": "Se_O(+1)", "Sommerfeld_factor_at_300_K": 1.0, "coefficient_at_300_K_cm³_per_s": 6e-12, "cross_section_cm²": {"150 K": 8.8e-19, "450 K": 1.7e-18}, "its_activation_energy_near_300_K_eV": 0.02}}, "agreement_between_methods": {"the_level_lies": {"in the gap's lower half": "HSE06, DD-r²SCAN, HISS and r²SCAN"}, "the_lower_barrier_on_the_curves_is": {"the hole's": "HSE06, DD-r²SCAN, HISS and r²SCAN"}, "the_electron's_capture_is": {"inverted": "HSE06, DD-r²SCAN, HISS and r²SCAN"}, "the_hole's_capture_is": {"inverted": "HSE06, DD-r²SCAN, HISS and r²SCAN"}, "range_of_λ_among_the_hybrids_as_percent_of_its_mean": 7}, "atoms_in_HSE06": {"orbital_that_takes_the_carrier": "By Löwdin's projections at x = 0.5 and one k-point, which can make like atoms differ, it has 80% on Se1 (mostly p), and 0% on the half of the atoms that is furthest from the defect.", "bonds_and_near_distances_that_change_most_Å_from_+1_to_0": ["Si1–Se1 2.285 → 2.187", "Si2–Se1 2.299 → 2.204", "Si2–O3 1.589 → 1.614", "O5–Si1 1.581 → 1.605", "Si2–O6 1.584 → 1.605", "Si1–O1 1.583 → 1.604"], "columns": "atom | place at x = 0, in Å from the defect's middle | move to x = 1, in Å | moments at x = 0 and 1, in μB | Bader charges likewise", "nearest_atoms": ["Se1 | 0.00 0.00 0.00 | -0.01 -0.02 -0.01 | 0.77 0.00 | -0.64 -1.32", "Si1 | -1.94 -1.02 -0.67 | 0.07 0.01 0.05 | 0.03 0.00 | 3.23 3.20", "Si2 | 1.15 -1.33 1.48 | -0.06 0.04 -0.06 | 0.02 0.00 | 3.22 3.19", "O1 | -2.58 0.29 -1.27 | -0.03 -0.04 0.02 | 0.00 0.00 | -1.68 -1.68", "O2 | 1.19 -0.26 2.66 | 0.06 -0.06 0.04 | 0.02 0.00 | -1.67 -1.68", "O3 | 2.50 -1.54 0.67 | 0.04 0.01 0.06 | 0.02 0.00 | -1.67 -1.68", "O4 | 1.02 -0.01 -2.92 | 0.04 0.05 -0.11 | 0.03 0.00 | -1.67 -1.68", "O5 | -1.58 -2.13 -1.73 | -0.08 -0.03 0.01 | 0.02 0.00 | -1.67 -1.68", "O6 | 0.41 -2.66 1.91 | 0.01 0.00 -0.01 | 0.00 0.00 | -1.67 -1.67"]}, "curves_in_HSE06": {"columns": "x | Q in u½Å | the cell's energy in eV above its own minimum, of Se_O(+1) | of Se_O(0). Brackets mark a point that the curve leaves out, as one charge's electrons are changing their state there or before it, and a dash one that wasn't obtained.", "points": ["-2.07 | -3.63 | 2.599 | 5.996", "-1.51 | -2.65 | 1.397 | 4.100", "-0.98 | -1.72 | 0.595 | 2.611", "-0.47 | -0.82 | 0.136 | 1.467", "0.00 | 0.00 | 0.000 | 0.699", "0.25 | 0.44 | 0.040 | 0.398", "0.50 | 0.88 | 0.162 | 0.179", "0.75 | 1.32 | 0.368 | 0.045", "1.00 | 1.76 | 0.658 | 0.000", "1.44 | 2.53 | 1.383 | 0.146", "1.89 | 3.32 | 2.391 | 0.609", "2.34 | 4.11 | (3.596) | 1.409", "2.80 | 4.92 | – | 2.609"]}, "host_crystal": {"primitive_cell_Å": ["4.9192 0.0000 0.0000", "-2.4596 4.2602 0.0000", "0.0000 0.0000 5.4160"], "supercell_matrix": [[-2, 1, 0], [-2, -3, 0], [2, 1, 2]], "nearest_image_Å": 13, "means_over_directions_in_r²SCAN": {"optical_permittivity": 2.4, "static_permittivity": 4.5, "mean_longitudinal_optical_phonon_meV": 124}, "masses_of_one_band_and_valley_in_HSE06": {"electron": {"density_of_states": 0.49, "harmonic_mean": 0.49}, "hole": {"density_of_states": 4.2, "harmonic_mean": 3.0}}}, "notes_on_the_results": {"notes_with_values_in_HSE06_unless_they_name_another_method": ["A level that involves a strongly relaxed state can depend on the cell. "]}, "run_times": ["HSE06 relaxation and search for lower electronic states in our DFT code, 3 runs (144 atoms): 19 to 28 s each on one H100.", "HSE06 in our DFT code: both charges' relaxations, the points of both curves, and the searches for lower electronic states (144 atoms): 123 s on one H100.", "HSE06 relaxation of the perfect supercell, and band edges in the primitive cell, in our DFT code (144 atoms): 15 s on one H200.", "HSE06 electron–phonon couplings with the band edges in our DFT code (144 atoms): 112 s on one H100.", "DD-r²SCAN in our DFT code: both charges' relaxations, the points of both curves, and the searches for lower electronic states (144 atoms): 186 s on one H100.", "DD-r²SCAN relaxation of the perfect supercell, and band edges in the primitive cell, in our DFT code (144 atoms): 14 s on one H200.", "HISS in our DFT code: both charges' relaxations, the points of both curves, and the searches for lower electronic states (144 atoms): 165 s on one H100.", "HISS relaxation of the perfect supercell, and band edges in the primitive cell, in our DFT code (144 atoms): 24 s on one H200.", "r²SCAN in our DFT code: both charges' relaxations, the points of both curves, and the searches for lower electronic states (144 atoms): 462 s on 32 vCPUs (AMD EPYC).", "r²SCAN relaxation of the perfect supercell, and band edges in the primitive cell, in our DFT code (144 atoms): 10 s on 32 vCPUs (AMD EPYC)."]}